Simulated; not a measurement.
{"formula": "MoAs", "space_group": "P-6m2", "property": "orbital make-up of the electronic states", "method": {"name": "r²SCAN, with Löwdin's projections of the states", "program": "our DFT code", "known_error": "In our tests on 61 crystals, our DFT code and VASP agreed within 0.05 eV on a centre and 1 point on a share nine times in ten, but another choice of orbitals often changes a share by 10 to 60% of itself, and typically moves a centre by 0.1 eV, or by 0.3 for an early metal's d and 0.7 for a metal's p."}, "notes": ["Our DFT code projects the states on free atoms' orbitals, made orthogonal by Löwdin's method, and our own script averages over energy, so counts and shares are approximate.", "A shell's centre is the mean energy of the middle 80% of its filled states, over all its element's atoms, and its marks are the means around their 10% and 90% points. Its count includes its share of the bonds, so a formally empty shell has one too.", "Energies are from the Fermi level, and states are counted down to −17 eV. A shell may have gaps between its marks, so its centre is a mean and needn't be a level. Weight in a distant band can pull a mark far out, and the centre too.", "Densities of states are of both spins, and are converged to about 5%, except beside narrow peaks and in dips. Those at the Fermi level are averaged over about 0.1 eV, so beside a steep edge they take in its tail.", "The rest of the states lies in shells that aren't named, such as most elements' outer s, or in no orbital, as between the atoms. Most metals' empty p shells aren't projected on, so their neighbours' counts and shares take in part of that weight."], "values": {"filled_shells": {"Mo 4d": {"electrons_per_atom": 5.5, "centre_eV": -2.99, "lower_mark_eV": -7.3, "upper_mark_eV": -0.6}, "As 4s": {"electrons_per_atom": 1.5, "centre_eV": -12.35, "lower_mark_eV": -13.4, "upper_mark_eV": -10.1}, "As 4p": {"electrons_per_atom": 3.4, "centre_eV": -4.68, "lower_mark_eV": -6.6, "upper_mark_eV": -2.4}}, "states_at_the_fermi_level_per_eV_per_atom": 0.42, "mean_states_per_eV_per_atom_in_ranges_from_the_fermi_level": {"−1.5 to 0 eV": 0.44, "−0.3 to 0 eV": 0.56, "0 to 0.3 eV": 0.34, "0 to 1.5 eV": 0.68}, "shares_at_the_fermi_level_percent": {"Mo 4d": 88, "As 4p": 9, "As 4s": 1, "the rest": 2}, "states_at_the_fermi_level_per_eV_per_atom_of_its_element": {"Mo 4d": 0.73, "As 4s": 0.006, "As 4p": 0.075}}, "structure": {"cell": {"a": 3.348, "c": 3.326}, "sites": [["Mo", "1a", 0, 0, 0], ["As", "1d", "1/3", "2/3", 0.5]], "relaxed_in": "r²SCAN", "starting_structure": "a calculated one from the Alexandria database"}, "ground_state": {"method": "r²SCAN", "program": "our DFT code", "energy_above_hull_meV_per_atom": 38, "magnetic_order": "none"}, "notes_on_the_results": {"notes": ["Within 1.5 eV of the Fermi level the density of states, per eV and atom and averaged over about 0.1 eV, is highest (1.71) at +1.45 eV. Within 1.5 eV of the Fermi level it is lowest (0.20) at −0.95 eV."]}, "run_times": {"this_property": ["Our DFT code, r²SCAN single point with density of states (2 atoms, 1,584 k-points, 10,580-point k-mesh for the density of states): 14 s on 4 vCPUs (AMD EPYC)."]}}